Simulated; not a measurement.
{"formula": "Ca4GeP4", "space_group": "P4_2/nmc", "property": "point defect", "of": {"defect": "interstitial Ge"}, "method": {"name": "HSE06 supercell at one k-point, with the atoms held where r²SCAN left them after a search in PBEsol, and corrected for its size", "program": "VASP 6.6.1, with our DFT code for the band gap and the permittivities, our DFT code for the step to the valence-band top, and pydefect 0.10.1 for the correction", "known_error": "This sort of defect wasn't checked systematically, but donors' levels deeper than 0.1 eV were 0.3 eV from measured ones on average, and anion vacancies' 0.5 eV. Any check of this hybrid's levels against measurement, here or in the notes, used r²SCAN's step from the supercell's highest filled level to the valence-band top. None was repeated with the hybrid's own step, which is used here. That step is calculated in our DFT code, and is taken to be the same in VASP."}, "notes": ["Charges from +4 to 0 were calculated, in a supercell of 54 atoms whose images lie 10.4 Å apart. There, at one mean-value k-point, away from Γ, VASP relaxed 21 defect structures with PBEsol, and then, with r²SCAN, the best at each charge that the defect held. A relaxation stops, often at its first step in the second functional, once it is predicted to gain under 4 meV more in the first or 8 meV in the second, and that gain is counted. One that runs out of steps may have up to 50 meV left. The size correction (after Kumagai and Oba) uses a static permittivity of 15.6 to 17.4 by axis, from our DFT code's perturbation theory with r²SCAN. That functional gives this crystal a direct gap of only 0.42 eV, so the permittivity is a rough one, from a coarse k-mesh that avoids the points of high symmetry.", "Each charge's spin was chosen at a k-point that splits degenerate levels, and in PBEsol unless another came close there, so a higher one may be the true one. Only its likeliest places were calculated, so a lower one may have been missed. Only the nearest neighbours are listed, so longer bonds may be left out.", "A shallow level's depth isn't the hybrid's own, since the model takes its mass and permittivity from the study in r²SCAN."], "caution": "Some of these results are doubtful; see the notes after them.", "structure": {"origin_choice": 2, "cell": {"a": 8.295, "c": 6.191}, "sites": [["Ca", "8g", 0.25, 0.0184, 0.5696], ["Ge", "2a", 0.75, 0.25, 0.75], ["P", "8g", 0.25, 0.517, 0.0369]], "relaxed_in": "r²SCAN", "starting_structure": "a calculated one from the Alexandria database"}, "values": {"host_band_gap_eV": 0.81, "stable_charges": [4, 3, 2, 1, 0], "further_charges_may_be_stable": true, "transition_levels": [{"charges": "+4/+3", "above_valence_band_eV": null, "below_conduction_band_eV": null}, {"charges": "+3/+2", "above_valence_band_eV": null, "below_conduction_band_eV": null}, {"charges": "+2/+1", "above_valence_band_eV": null, "below_conduction_band_eV": null}, {"charges": "+1/0", "above_valence_band_eV": 0.78, "below_conduction_band_eV": 0.03, "kind": "shallow donor"}]}, "ground_state": {"method": "r²SCAN", "program": "our DFT code", "energy_above_hull_meV_per_atom": 26, "magnetic_order": "none"}, "notes_on_the_results": {"notes": ["VASP then ran HSE06 on six of the defect's structures and on the perfect cell, with the atoms held. Those are the states that were stable in r²SCAN or might become so, and the hybrid hasn't tested any other charge. The valence-band top is the perfect cell's highest level, moved by HSE06's own step from its k-point to the true top, and the gap of 0.8 eV is HSE06's by our DFT code. The step from the perfect cell's highest filled level to the valence-band top is 0.15 eV, by two HSE06 runs in our DFT code on r²SCAN's structures: the perfect supercell at its one k-point, and the crystal's own cell on a k-mesh. Having only one k-point shifts that level, usually downwards through the exact exchange, and counting the step from it cancels that error.", "A carrier is widely spread in the hybrid. In so small a cell its exchange with itself and the size correction then make its level too deep, so that isn't settled.", "As the Fermi level rises through the gap, the defect's charge goes from +4 to +3, then +2, then +1, then 0. (+4/+3) isn't settled, and came out 0.27 eV above the valence-band top and 0.53 eV below the conduction-band bottom. (+3/+2) isn't settled, and came out 0.51 eV above the valence-band top and 0.29 eV below the conduction-band bottom. (+2/+1) is shallow: no deeper state of its electron was found, and a hydrogen-like model with a calculated band mass of 0.52 free-electron masses binds it by roughly 0.11 eV. (+1/0) is shallow: no deeper state of its electron was found, and a hydrogen-like model with a calculated band mass of 0.52 free-electron masses binds it by roughly 0.027 eV. No negative state was found to be stable in the gap.", "Counting from the valence-band top, the study from r²SCAN's energies, in the same gap, has (+4/+3) at 0.32 eV; (+3/+2) at 0.57 eV; (+2/+1) shallow, about 0.11 eV from the conduction-band bottom by a hydrogen-like model; (+1/0) shallow, about 0.027 eV from the conduction-band bottom by a hydrogen-like model.", "At a charge of +2, it has 4 P at 2.39 to 2.42 Å and 2 Ca at 2.90 Å. At a charge of +3, with one unpaired electron and 40% of the atoms' spin on two Ge and two P, it has 4 P at 2.36 to 2.40 Å. At a charge of +4, it has 4 P at 2.34 to 2.39 Å.", "At a charge of +2 a carrier has a wide orbital, which in so small a cell gains up to 0.10 eV too much by exchange with itself, so it may be bound that much less.", "No run was made at a negative charge, since the search stops where PBEsol shows no level of the defect's own for more electrons, so such a state isn't ruled out. That near the valence-band top, and at so high a charge, (+4/+3) may not lie in the gap at all, given the error of the correction for the cell's size.", "The remaining notes are on the crystal's structure and ground state.", "The crystal lies 26 meV per atom above another structure of this formula, one built by analogy with a form of Ca₄SiP₄, in space group P-43n.", "In r²SCAN, a gap as narrow as this crystal's is often half the real one, or less."]}, "run_times": {"this_property": ["Our DFT code, r²SCAN single point (18 atoms, 24 k-points): 12 s on 4 vCPUs (AMD EPYC).", "Our DFT code, HSE06 single point with band energies (18 atoms, 54 k-points, bands at 2 k-points): 2.9 min on 16 vCPUs (AMD EPYC).", "Our DFT code, r²SCAN single point with band energies (18 atoms, 54 k-points, bands at 4 k-points): 13 s on 4 vCPUs (AMD EPYC).", "Our DFT code, r²SCAN DFPT permittivity and Born charges with their ground state (18 atoms, 36 k-points): 2.4 min on 16 vCPUs (AMD EPYC).", "Our DFT code, r²SCAN DFPT Γ-point phonons with their ground state (18 atoms, 36 k-points): 11 min on 16 vCPUs (AMD EPYC).", "pydefect, finite-size charge corrections, 25 runs: 1 to 2 s each on 4 vCPUs, summing to 49 s.", "Our DFT code, HSE06 single point of the perfect supercell for the step to the valence-band top (54 atoms, 1 k-point): 23 s on 16 vCPUs (Intel Xeon).", "Our DFT code, HSE06 single point with band edges for the step to the valence-band top (18 atoms, 36 k-points): 25 s on 16 vCPUs (Intel Xeon).", "Its runs, timed or not, include those on the perfect crystal, and the semilocal search for the defect's structures."]}}